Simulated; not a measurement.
{"formula": "Bi25O38", "space_group": "P1", "property": "band gap", "method": {"name": "HSE06, without phonons or spin–orbit coupling", "program": "dft", "known_error": "We have no test on such magnets, and in our tests on 44 magnetic insulators of 3d metals HSE06 missed the measured gap by 0.7 eV on average."}, "notes": ["Whether the gap is direct is left open, since the calculated cell is nearly 2 copies of a smaller one, whose bands it folds together.", "Spin–orbit coupling, which is left out, may narrow or close this gap.", "In our tests on 266 insulators with bismuth, it took 0.45 eV off the gap in the median, and up to 1.7.", "HSE06 with spin–orbit coupling isn't set up here for magnets.", "The remaining notes are on the crystal's structure and ground state.", "r²SCAN can choose the wrong magnetic order, or give one to a crystal that really has none."], "caution": "The crystal's structure or ground state is in some doubt; see the notes after the results.", "values": {"band_gap_eV": 1.59, "gap_type": null, "least_direct_gap_eV": null, "band_gap_with_spin_orbit_eV": null, "sizes_of_the_largest_moments_within_atomic_spheres_μB": {"O": 0.28}}, "structure": {"cell": {"a": 8.902, "b": 9.011, "c": 14.571, "alpha": 90.74, "beta": 90.1, "gamma": 109.8}, "sites": [["Bi", "1a", 0, 0, 0], ["Bi", "1a", 0.0061, 0.3304, 0.1839], ["Bi", "1a", 0.0591, 0.9629, 0.2664], ["Bi", "1a", 0.0736, 0.6323, 0.568], ["Bi", "1a", 0.1363, 0.1892, 0.67], ["Bi", "1a", 0.1757, 0.547, 0.8138], ["Bi", "1a", 0.2398, 0.7655, 0.0917], ["Bi", "1a", 0.2858, 0.6655, 0.3359], ["Bi", "1a", 0.3276, 0.051, 0.4777], ["Bi", "1a", 0.3306, 0.3842, 0.0107], ["Bi", "1a", 0.3471, 0.0391, 0.8435], ["Bi", "1a", 0.4051, 0.3031, 0.2663], ["Bi", "1a", 0.4878, 0.8325, 0.6549], ["Bi", "1a", 0.5143, 0.5112, 0.4992], ["Bi", "1a", 0.5447, 0.4557, 0.7516], ["Bi", "1a", 0.5759, 0.7869, 0.9202], ["Bi", "1a", 0.5853, 0.1444, 0.0716], ["Bi", "1a", 0.6352, 0.6966, 0.1583], ["Bi", "1a", 0.6456, 0.0324, 0.3164], ["Bi", "1a", 0.7399, 0.2453, 0.5909], ["Bi", "1a", 0.8064, 0.1997, 0.8385], ["Bi", "1a", 0.8376, 0.5518, 0.3335], ["Bi", "1a", 0.8511, 0.5382, 0.993], ["Bi", "1a", 0.8577, 0.9008, 0.5008], ["Bi", "1a", 0.91, 0.7902, 0.7655], ["O", "1a", 0.0134, 0.8365, 0.5868], ["O", "1a", 0.0238, 0.8535, 0.1022], ["O", "1a", 0.0296, 0.3423, 0.7243], ["O", "1a", 0.0615, 0.0253, 0.7761], ["O", "1a", 0.0683, 0.6394, 0.4125], ["O", "1a", 0.0808, 0.0175, 0.4158], ["O", "1a", 0.0861, 0.5551, 0.0357], ["O", "1a", 0.1232, 0.706, 0.7292], ["O", "1a", 0.1472, 0.6999, 0.2279], ["O", "1a", 0.1484, 0.2354, 0.1075], ["O", "1a", 0.2098, 0.4122, 0.2855], ["O", "1a", 0.26, 0.0832, 0.9689], ["O", "1a", 0.3131, 0.7541, 0.5444], ["O", "1a", 0.338, 0.2766, 0.7883], ["O", "1a", 0.3411, 0.7904, 0.9041], ["O", "1a", 0.3798, 0.9574, 0.3559], ["O", "1a", 0.382, 0.5825, 0.7183], ["O", "1a", 0.3986, 0.6015, 0.0966], ["O", "1a", 0.4517, 0.2781, 0.413], ["O", "1a", 0.5119, 0.3484, 0.0886], ["O", "1a", 0.5258, 0.3595, 0.603], ["O", "1a", 0.5327, 0.8428, 0.2269], ["O", "1a", 0.5525, 0.5476, 0.9077], ["O", "1a", 0.5705, 0.5284, 0.2854], ["O", "1a", 0.5758, 0.0382, 0.5413], ["O", "1a", 0.5781, 0.1512, 0.9104], ["O", "1a", 0.6264, 0.206, 0.2311], ["O", "1a", 0.6399, 0.7296, 0.5943], ["O", "1a", 0.6611, 0.2072, 0.7265], ["O", "1a", 0.6992, 0.8901, 0.8006], ["O", "1a", 0.7029, 0.8932, 0.0439], ["O", "1a", 0.7575, 0.5686, 0.4668], ["O", "1a", 0.8179, 0.2875, 0.0458], ["O", "1a", 0.8465, 0.7797, 0.2976], ["O", "1a", 0.8778, 0.4558, 0.8616], ["O", "1a", 0.899, 0.0941, 0.2399], ["O", "1a", 0.8967, 0.0908, 0.5996], ["O", "1a", 0.9534, 0.7849, 0.9105]], "relaxed_in": "r²SCAN", "starting_structure": "a calculated one from the Materials Project"}, "ground_state": {"method": "r²SCAN", "program": "dft", "energy_above_hull_meV_per_atom": 29, "band_gap_eV": 0.8, "band_gap_with_spin_orbit_eV": 0.78, "magnetic_order": "ferromagnetic", "kind_of_order_is_decided_in_this_method": false}, "notes_on_the_results": {"notes": ["The remaining notes are on the crystal's structure and ground state.", "The magnetic order is undecided, since the lowest states are too close to rank with confidence."]}, "run_times": {"this_property": ["HSE06 single point with band energies (63 atoms, 4 k-points, bands at 2 k-points, spin-polarised): 1.8 min on 32 vCPUs (AMD EPYC)."]}}